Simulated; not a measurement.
{"formula": "MnCoSi", "space_group": "Pnma", "property": "plasma frequency and Fermi velocity", "method": {"name": "r²SCAN", "program": "The DFT code and BoltzTraP2 26.3.1", "known_error": "In our tests on 28 metals, its plasma frequencies missed the measured ones by 13% in the median and were mostly too high, most of all in the magnets Fe and FeSn, at 1.7 and 2.6 times the measured."}, "notes": ["BoltzTraP2 interpolated the bands from 620 irreducible k-points. The sums over the Fermi surface are at 300 K, without spin–orbit coupling. The plasma frequency is Drude's, unscreened. All electrons are taken to have one mean free path λ, which isn't calculated. Correlations that make electrons heavier are left out.", "These are the figures of the magnetic order that is given, and can change much with that order.", "The remaining notes are on the crystal's structure and ground state.", "r²SCAN can give a metal moments that are too large, or that the real one lacks, and can choose the wrong order.", "r²SCAN's large moments on Mn made several metals' volumes over 5% too large in our tests."], "structure": {"cell": {"a": 5.766, "b": 3.698, "c": 6.749}, "sites": [["Mn", "4c", 0.017, 0.25, 0.187], ["Co", "4c", 0.1612, 0.25, 0.5583], ["Si", "4c", 0.2755, 0.25, 0.8783]], "relaxed_in": "r²SCAN", "starting_structure": "a measured one from the Crystallography Open Database"}, "values": {"plasma_frequency_eV": 2.99, "rms_fermi_velocity_1e5_m_per_s": 4.29, "resistivity_times_mean_free_path_1e-16_ohm_m2": 29.2, "lowest_plasma_frequency_eV": 2.79, "highest_plasma_frequency_eV": 3.13, "resistivity_times_mean_free_path_along_best_axis_1e-16_ohm_m2": 26.2, "resistivity_times_mean_free_path_along_worst_axis_1e-16_ohm_m2": 35.0, "spin_polarisation_of_current_percent": 88}, "ground_state": {"method": "r²SCAN", "program": "dft", "energy_above_hull_meV_per_atom": 0, "magnetic_order": "ferromagnetic"}, "notes_on_the_results": {"notes": ["The plasma frequency is 3.13 eV along a, 3.04 along c and 2.79 along b, with a root mean square of 2.99.", "The resistivity times λ is 26.2 × 10⁻¹⁶ Ω m² along a, 27.8 along c and 35.0 along b, with a harmonic mean of 29.2.", "The mean plasma frequency is 2.89 eV for the majority spin and 0.74 eV for the minority spin, which add in squares. In these sums the two spins have 0.11 and 0.11 states per eV and atom, with root-mean-square velocities of 5.91 and 1.49 × 10⁵ m/s. With one relaxation time, the current's spin polarisation is 88%, in favour of the majority spin."]}, "run_times": {"this_property": ["r²SCAN single point with band energies, 6 runs (12 atoms, 600 k-points, spin-polarised): from 54 s (bands at 105 k-points) to 1.7 min (bands at 236 k-points) on 16 vCPUs, summing to 7.5 min.", "BoltzTraP2, band interpolation and Boltzmann transport, 3 runs (12 atoms, 12 bands): from 7 s (236 irreducible k-points) to 12 s (620 irreducible k-points) on 4 vCPUs (AMD EPYC), summing to 28 s.", "Together these used 2.0 vCPU-hours."]}}